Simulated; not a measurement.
{"formula": "KBiO3", "space_group": "Pn-3", "property": "elastic stiffness", "method": {"name": "r²SCAN, from the stresses under strains of about 1% with the atoms relaxed, at 0 K", "program": "dft", "known_error": "In our tests of r²SCAN on semiconductors and insulators without moments, the bulk modulus was typically 6% from the measured one (167 crystals), and the shear modulus 4%, mostly too high (57)."}, "notes": ["The constants are the independent ones, in Voigt's notation.", "The first three moduli are a polycrystal's, as Hill's means of Reuss's and Voigt's bounds, and they give the sound speeds and the Debye temperature. The hydrostatic bulk modulus is a single crystal's, in the limit of zero pressure. The minimum conductivity is Cahill's estimate of what vibrations alone would carry in the same solid fully disordered, at high temperature, and isn't the crystal's.", "An elastically stable crystal can still have unstable vibrations.", "The values leave out spin–orbit coupling.", "The remaining notes are on the crystal's structure and ground state.", "A real form can lie above another if it is made at high pressure or temperature. DFT can also misrank two forms, as r²SCAN puts rutile above anatase, and hcp Co above bcc.", "The gap in r²SCAN is typically 20 to 30% too narrow, by our tests."], "caution": "The crystal's structure or ground state is in some doubt; see the notes after the results.", "structure": {"origin_choice": 2, "cell": {"a": 10.038}, "sites": [["K", "4b", 0, 0, 0], ["K", "8e", 0.4058, 0.4058, 0.4058], ["Bi", "12g", 0.09, 0.75, 0.25], ["O", "12f", 0.6103, 0.25, 0.25], ["O", "24h", 0.0375, 0.086, 0.747]], "relaxed_in": "r²SCAN", "starting_structure": "a calculated one from the Materials Project"}, "values": {"bulk_modulus_GPa": 64.7, "shear_modulus_GPa": 31.9, "young_modulus_GPa": 82.2, "poisson_ratio": 0.29, "elastically_stable": true, "elastic_constants_GPa": {"C11": 128, "C12": 33.0, "C44": 24.3}, "density_g_per_cm3": 5.83, "hydrostatic_bulk_modulus_GPa": 64.7, "bulk_modulus_bounds_GPa": [64.7, 64.7], "shear_modulus_bounds_GPa": [30.2, 33.6], "universal_anisotropy_index": 0.56, "bulk_over_shear_modulus": 2.03, "young_moduli_along_x_y_z_GPa": [115, 115, 115], "linear_compressibilities_along_x_y_z_per_TPa": [5.15, 5.15, 5.15], "longitudinal_sound_speed_km_per_s": 4.29, "transverse_sound_speed_km_per_s": 2.34, "mean_sound_speed_km_per_s": 2.61, "debye_temperature_K": 303, "minimum_lattice_thermal_conductivity_W_per_m_K": 0.76}, "ground_state": {"method": "r²SCAN", "program": "dft", "energy_above_hull_meV_per_atom": 6, "magnetic_order": "none"}, "notes_on_the_results": {"notes": ["The remaining notes are on the crystal's structure and ground state.", "The crystal lies 6 meV per atom above another structure of this formula, one built by analogy with a form of KSbO₃, in space group R-3."]}, "run_times": {"this_property": ["r²SCAN relaxation in a fixed cell for the elastic constants, 3 runs (60 atoms, 3×3×3 k-mesh): from 17 s (3 steps) to 46 s (5 steps) on 16 vCPUs (AMD EPYC), summing to 1.7 min."]}}